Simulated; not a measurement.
{"formula": "ScAuAl4Ge2", "space_group": "R-3m", "property": "surface energy and work function", "of": {"face": "(0 0 0 1)", "terminations": ["Al, with Au at 0.82 Å beneath it as cut", "Al, with Ge at 0.87 Å beneath it as cut"]}, "method": {"name": "r²SCAN on a slab", "program": "dft", "known_error": "In our r²SCAN tests, work functions were 0.2 eV too low on average and up to 0.7 (37 faces of 16 crystals), and five elements' mean surface energies within 21% of measurement; compounds' are untested."}, "notes": ["The surface stress is rough: in our test on one face of a metal, it went from 0.8 to 1.9 N/m with the mesh and the thickness.", "The slab's two sides differ, so its energy and stress are their means, and any pair of numbers is in the order of the terminations.", "The slab is bare and stoichiometric. A learned potential (PET-OMat) chose its cut and starting positions, from which r²SCAN relaxed it, with its middle held. A reconstruction may have been missed, and no other thickness was tried.", "The values leave out spin–orbit coupling."], "values": {"mean_surface_energy_J_per_m2": 1.05, "work_function_eV": [4.18, 4.0], "mean_tensile_surface_stress_averaged_over_directions_N_per_m": 0.8, "outer_atoms_move_out_from_slab_middle_A": [{"Al": -0.02}, {"Al": -0.3}]}, "structure": {"cell": {"a": 4.171, "c": 30.032}, "sites": [["Sc", "3a", 0, 0, 0], ["Au", "3b", 0, 0, 0.5], ["Al", "6c", 0, 0, 0.194], ["Al", "6c", 0, 0, 0.4141], ["Ge", "6c", 0, 0, 0.2815]], "relaxed_in": "r²SCAN", "starting_structure": "a guess, made by putting other elements into another crystal's structure, and relaxing or resizing it with learned potentials", "slab": {"atoms": 16, "thickness_A": 20.0, "surface_cell": {"a": 4.17, "b": 4.17, "gamma": 120.0}}}, "ground_state": {"method": "r²SCAN", "program": "dft", "energy_above_hull_meV_per_atom": 0, "magnetic_order": "none"}, "notes_on_the_results": {"notes": ["The cut breaks 6.6 Al–Ge (2.63 Å) and 6.6 Au–Al (2.58 Å) bonds per nm², besides 19.9 Al–Al (2.98 Å) contacts, for the two new faces together.", "Another cut of this face gives 1.23 J/m²."]}, "run_times": {"this_property": ["The learned potential PET-OMat, first guess at the structure, which DFT may not use (8 atoms): 9 s on 4 vCPUs (Intel Xeon).", "The learned potential PET-OMat, screening and relaxations of candidate slabs, 3 runs (at most 112 atoms): from 30 s (1 face) to 4.8 min (13 faces) on 16 vCPUs, summing to 6.2 min.", "r²SCAN relaxation in a fixed cell, 5 runs (cell with vacuum): from 19 s (16 atoms, 81 k-points, 5 steps) to 2.1 min (24 atoms, 36 k-points, 7 steps) on 16 vCPUs, summing to 4.5 min.", "r²SCAN single point, 8 runs: from 11 s (16 atoms, 169 k-points, cell with vacuum) to 1.8 min (48 atoms, 42 k-points, cell with vacuum) on 16 vCPUs, summing to 6.2 min.", "r²SCAN single point, 2 runs (8 atoms): 56 s (1,183 k-points) and 75 s (1,300 k-points) on 4 vCPUs (Intel Xeon).", "Together these used 4.6 vCPU-hours.", "These runs were for 5 cuts of its faces together."]}}